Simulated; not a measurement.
{"formula": "K3BiOs2O9", "space_group": "P-3m1", "property": "Mössbauer parameters", "of": {"nucleus": "189Os"}, "method": {"name": "r²SCAN", "program": "dft", "known_error": "These runs use the DFT code's usual PAW data, as the ground state did."}, "notes": ["The parameters are for atoms at rest. Velocities are for the γ ray of 36.2 keV. The coupling is eQVzz, for the ground level's tabulated quadrupole moment Q of +860 mb (Stone, IAEA, INDC(NDS)-0833, 2021).", "The hyperfine field rests on the calculated magnetic order, leaves out its orbital and dipolar parts, which can be as large, and isn't given as a value. It has hardly been tested at this nucleus, and may be several times off.", "The isomer shift is against a source of ¹⁸⁹Ir, from the density at the nucleus by a straight line that is fitted to the measured shifts of 5 sites. So few sites, none of them in an alloy, make the known error itself unsure, and three of them are complex ions, which we calculated in salts of our own choice. We haven't compared this nucleus's calculated couplings with measured ones.", "Spin–orbit coupling is left out, which can move the gradients at and beside Bi and Os. In our tests it moved some heavy elements' by next to nothing, and Bi's in Bi₂Se₃ by over half.", "The gradients are those of the magnetic state, whose order, uneven filling of the orbitals or slight distortion can give a site a gradient or an asymmetry that the structure's symmetry forbids.", "The gradient at Os depends on how its open d shell is filled, which spin–orbit coupling, left out here, can change. In our tests on four salts of Fe with nearly degenerate d orbitals, the splittings were mostly 1.6 to 3 times too large.", "The remaining notes are on the crystal's structure and ground state.", "Without a U, r²SCAN can turn an insulating oxide or halide with moments into a metal.", "The magnetic orders were compared without spin–orbit coupling, which is strong on Os, and can change which is lowest.", "r²SCAN can give a metal moments that are too large, or that the real one lacks, and can choose the wrong order."], "caution": "Some of these results are doubtful; see the notes after them.", "values": {"sites": {"Os": {"isomer_shift_mm_per_s": -0.69, "quadrupole_coupling_mm_per_s": -2.5, "Vzz_1e21_V_per_m2": -3.52, "asymmetry": 0, "Vzz_axis": "along c", "contact_hyperfine_field_T": null}}}, "structure": {"cell": {"a": 5.722, "c": 7.176}, "sites": [["K", "1a", 0, 0, 0], ["K", "2d", "1/3", "2/3", 0.3337], ["Bi", "1b", 0, 0, 0.5], ["Os", "2d", "1/3", "2/3", 0.852], ["O", "3e", 0.5, 0, 0], ["O", "6i", 0.1803, 0.8197, 0.6991]], "relaxed_in": "r²SCAN", "starting_structure": "a calculated one from the Alexandria database"}, "ground_state": {"method": "r²SCAN", "program": "dft", "energy_above_hull_meV_per_atom": 57, "magnetic_order": "antiferromagnetic"}, "notes_on_the_results": {"notes": ["At Os, a coarser mesh of k-points changes the quadrupole coupling by 0.28 mm/s.", "At Os the calculation gives a contact hyperfine field of size 34.8 T.", "By Löwdin's projections in the DFT code, Os's d orbitals hold 5.69 electrons, and dxy + dx²−y² − (dxz + dyz)/2 − dz² is −0.07, with z along the axis of Vzz. These counts move charge from anions to cations, so they compare only between sites with like neighbours, and to about 0.03 electron. A positive imbalance makes Vzz more positive, but uneven p orbitals, which aren't counted, often outweigh it."]}, "run_times": {"this_property": ["r²SCAN single point with electric field gradients (30 atoms, 243 k-points, spin-polarised): 72 s on 16 vCPUs (Intel Xeon).", "r²SCAN single point with electric field gradients on a coarser k-mesh as a check (30 atoms, 144 k-points, spin-polarised): 79 s on 4 vCPUs (Intel Xeon).", "r²SCAN single point (30 atoms, 243 k-points, spin-polarised): 63 s on 16 vCPUs (Intel Xeon).", "Together these used 41 vCPU-minutes."]}}